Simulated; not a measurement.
{"material": "I4/mcm V₅Si₃(110) on Fm-3m Ag(110)", "family": "joints between two conductors", "design": {"substrate": "Ag", "film": "V5Si3", "fit": 1}, "method": "One abrupt interface between two stoichiometric slabs in vacuum, at 0 K, with the film strained to the substrate. Indices are on the axes of each space group's standard setting. Each crystal was relaxed beforehand in r²SCAN+rVV10 in VASP. The learned potential PET-MAD ranked its faces and endings, and with D3 chose the arrangement, and but for magnetic metals and some other magnets set the film's thinning and inner displacements and each slab's far face, which DFT holds as they are. r²SCAN+rVV10 in our DFT code (PAW, 480 eV, dipole correction) relaxed up to 6 Å on each side of the interface, and the same atoms of each slab alone, for up to three pairs of endings. The values are those of the pair with the highest work of separation less the cost of its two cuts, which is the potential's less what the bare slabs gain in DFT.", "check_against_measurements": {"summary": "The works were compared with published values for 30 pairs. The 6 pairs of solid elements, whose values rest on estimated surface energies, were 0.27 J/m² off (root mean square), but the 24 of a metal on a carbide, nitride or boride, mostly measured as liquid drops and then raised by 28% (the median by which the solid metals' calculated surface energies exceed their liquids' measured surface tensions), were 1.3 J/m² too high on average, and their differences hardly beat predicting none (1.15 against 1.26 J/m²). The work functions of 41 faces, nearly all of elements, were 0.31 eV off, and 0.11 eV too low on average. Works between other compounds, and the distance, are unchecked. About a fifth of the library was added after this comparison: most of its magnets, ordered alloys and semimetals, every crystal of over 24 atoms, and those with Pr, Nd or a noble gas.", "properties": {"work of separation": {"bar": "missed, with an error in a change of 1.18 J/m², against a bar of 0.45 and 1.44 for predicting no change", "least_change_taken_as_resolved": "1.45 J/m²"}, "contact potential": {"bar": "missed, with an error in a change of 0.41 eV, against a bar of 0.30 and 0.82 for predicting no change", "least_change_taken_as_resolved": "0.45 eV"}}}, "warnings": ["Nothing tests how far the two crystals would react in time, or whether this interface could be grown. Other faces, endings or oxygen contents can give very different values."], "substrate": {"formula": "Ag", "space_group": "Fm-3m", "lattice_lengths_A": [4.083, 4.083, 4.083], "face": "(110)", "cells_in_the_ending": 1, "outer_planes_before_relaxing": "Ag, Ag at 1.4 Å, Ag at 2.9 Å", "bare_work_function_eV": 4.22}, "film": {"formula": "V5Si3", "space_group": "I4/mcm", "lattice_lengths_A": [9.34, 9.34, 4.69], "face": "(110)", "cells_in_the_ending": 1, "outer_planes_before_relaxing": "V₂Si, V₂ at 1.0 Å, V₂Si₂ at 2.3 Å", "on_the_relaxed_bare_face": "each element's outermost atom lies at a depth of 0.0 Å for Si and 0.1 Å for V", "note": "The lattice lengths are the unstrained crystal's, and the bare levels the strained film's.", "bare_work_function_eV": 4.08}, "fit": "3 cells of V₅Si₃(110) on 8 of Ag(110), with [1-1-1] along [1-1-1], in 94.3 Å² and 160 atoms; the film is strained by +0.9% and +0.5% in the plane and −0.2% along its normal", "values": {"work_of_separation_J_per_m2": 2.48, "shortest_distance_across_A": 2.47, "contact_potential_eV": -0.14}, "standard_errors": {"work_of_separation_J_per_m2": 0.02, "contact_potential_eV": 0.32, "shortest_distance_across_A": 0.01}, "definitions": {"work_of_separation_J_per_m2": "The energy to part the interface into two relaxed slabs, with the film still strained.", "shortest_distance_across_A": "The shortest distance between an atom of the substrate and one of the film.", "contact_potential_eV": "The film's work function less the substrate's, on the bare faces that join.", "standard_errors": "Rough allowances for tied endings, a field in a slab, charge in r²SCAN's bands or a semimetal's gap on the k-mesh. They aren't statistical, and leave out the method's own error."}, "search": ["the learned potential PET-MAD, with D3's dispersion, relaxed 30 placings of 3 pairs of endings, and has a work of separation of 2.77 J/m² for this one", "V₅Si₃ ends, before relaxing and in one cell of its face, in V₂Si, V₂ at 1.0 Å, V₂Si₂ at 2.3 Å"], "other_endings": ["in the same DFT with V₅Si₃ ending in Si, V₂Si at 1.0 Å, V₂ at 2.0 Å (the cut goes through a plane of Si₂, and leaves it partly filled, with Si), which ranks 0.06 J/m² behind: contact potential +0.50 eV and work of separation 2.52 J/m², with a bare work function of 4.72 eV for V₅Si₃ and Si–Ag nearest across (its joined cell's furthest atom, of Si, moved 2.21 Å; less sure, for a rearranged joined cell and a rearranged bare slab)", "in the same DFT with V₅Si₃ ending in Si₂, V₂Si at 1.0 Å, V₂ at 2.0 Å, which ranks 0.44 J/m² behind: contact potential +0.64 eV and work of separation 2.05 J/m², with a bare work function of 4.86 eV for V₅Si₃ and Si–Ag nearest across (its joined cell's furthest atom, of Ag, moved 0.58 Å)", "another pair of endings ties with the first, in this ranking or in the potential's alone, so its values could have come first"], "bonding": "shortest distance across 2.47 Å (Si–Ag, the film's atom first); contacts within 1.17 times their covalent radii and 0.7 Å of both atoms' shortest: Si–Ag 6.4 per nm² at 2.47–2.95 Å, V–Ag 30.8 per nm² at 2.57–3.39 Å", "structure": {"cell_A": [[5.774, 4.083, 0.0], [-5.774, 12.248, 0.0], [0.0, 0.0, 38.4]], "symbols": "Ag Ag Ag Ag Ag Ag Ag Ag Ag Ag Ag Ag Ag Ag Ag Ag Ag Ag Ag Ag Ag Ag Ag Ag Ag Ag Ag Ag Ag Ag Ag Ag Ag Ag Ag Ag Ag Ag Ag Ag Ag Ag Ag Ag Ag Ag Ag Ag Ag Ag Ag Ag Ag Ag Ag Ag Ag Ag Ag Ag Ag Ag Ag Ag Si Si V V Si V V V V Si Si V V Si V V Si Si V V Si V V V V Si Si V V Si V V Si Si V V Si V V V V Si Si V V Si V V Si Si V V Si V V V V Si Si V V Si V V Si Si V V Si V V V V Si Si V V Si V V Si Si V V Si V V V V Si Si V V Si V V", "substrate_atoms": 64, "positions_from_the_learned_potential_A": [[-1.44, 10.21, 7.25], [-2.88, 8.17, 8.58], [-1.44, 10.21, 10.08], [-2.89, 8.17, 11.5], [-1.49, 10.2, 12.92], [-3.03, 8.02, 14.28], [-1.71, 9.9, 15.67], [-3.55, 8.35, 16.97], [-1.44, 14.29, 7.25], [-2.88, 12.25, 8.58], [-1.44, 14.29, 10.08], [-2.89, 12.25, 11.5], [-1.42, 14.23, 13.16], [-2.97, 12.19, 14.54], [-1.65, 13.64, 16.62], [-3.19, 11.29, 17.66], [1.44, 2.04, 7.25], [-5.77, 12.25, 8.58], [1.45, 2.04, 10.08], [0.0, 0.0, 11.5], [1.51, 2.04, 12.94], [-0.03, 0.15, 14.36], [1.59, 2.2, 15.77], [0.27, 0.62, 17.55], [1.44, 6.12, 7.25], [0.0, 4.08, 8.58], [1.45, 6.12, 10.08], [0.0, 4.08, 11.5], [1.47, 6.2, 12.92], [0.07, 4.19, 14.25], [1.58, 6.24, 15.82], [0.1, 4.29, 16.92], [1.44, 10.21, 7.25], [0.0, 8.17, 8.58], [1.45, 10.21, 10.08], [0.0, 8.17, 11.5], [1.38, 10.13, 12.94], [-0.05, 8.06, 14.43], [1.52, 9.96, 15.8], [0.21, 8.29, 17.54], [-4.33, 10.21, 7.25], [0.0, 12.25, 8.58], [-4.33, 10.21, 10.08], [0.0, 12.25, 11.5], [-4.37, 10.19, 13.0], [-0.1, 12.09, 14.58], [0.83, 14.45, 15.81], [-0.29, 11.21, 17.42], [4.33, 6.12, 7.25], [2.89, 4.08, 8.58], [4.33, 6.12, 10.08], [2.89, 4.08, 11.5], [4.35, 6.17, 12.89], [2.95, 4.16, 14.32], [4.49, 6.25, 15.75], [3.33, 4.15, 17.06], [-1.44, 6.12, 7.25], [2.89, 8.17, 8.58], [-1.44, 6.12, 10.08], [2.89, 8.17, 11.5], [-1.45, 6.13, 12.95], [3.02, 8.21, 14.41], [-1.57, 6.42, 16.34], [3.04, 7.78, 17.55], [2.07, 7.49, 31.15], [0.15, 8.85, 31.15], [-0.04, 6.54, 30.14], [-1.58, 4.35, 30.14], [1.11, 4.09, 30.17], [-0.23, 2.18, 29.17], [2.46, 5.99, 29.17], [2.08, 3.4, 27.9], [0.15, 4.76, 27.9], [0.47, 7.25, 27.87], [3.69, 7.72, 27.87], [2.46, 5.99, 26.55], [-0.23, 2.18, 26.55], [1.12, 4.08, 25.7], [-1.59, 4.35, 25.57], [-0.04, 6.54, 25.57], [0.15, 8.85, 24.59], [2.08, 7.49, 24.59], [1.89, 5.18, 23.62], [0.34, 2.99, 23.62], [-0.8, 5.44, 23.48], [3.6, 7.62, 22.62], [0.56, 7.35, 22.61], [0.13, 4.75, 21.24], [2.05, 3.4, 21.29], [2.39, 5.86, 21.3], [-0.16, 2.25, 21.33], [0.56, 7.31, 20.06], [3.65, 7.66, 20.16], [-0.9, 5.5, 18.99], [0.31, 3.01, 19.12], [1.75, 5.21, 19.06], [-1.77, 10.21, 31.15], [-3.7, 11.57, 31.15], [-3.88, 9.26, 30.14], [0.34, 11.16, 30.14], [-2.74, 6.81, 30.17], [1.69, 8.99, 29.17], [-1.39, 8.71, 29.17], [-1.77, 6.13, 27.9], [2.08, 11.57, 27.9], [-3.38, 9.97, 27.87], [-0.16, 10.45, 27.87], [-1.39, 8.71, 26.55], [1.69, 8.99, 26.55], [-2.73, 6.81, 25.7], [0.34, 11.16, 25.57], [-3.88, 9.26, 25.57], [-3.7, 11.57, 24.59], [-1.77, 10.21, 24.59], [-1.95, 7.89, 23.63], [2.27, 9.8, 23.62], [1.12, 12.25, 23.51], [-0.22, 10.35, 22.63], [-3.32, 10.07, 22.63], [2.09, 11.58, 21.32], [-1.77, 6.13, 21.28], [-1.44, 8.61, 21.33], [1.76, 9.12, 21.28], [-3.31, 10.08, 20.12], [-0.23, 10.37, 20.07], [1.09, 12.34, 19.19], [2.23, 9.96, 19.01], [-2.03, 7.87, 19.12], [0.15, 0.69, 31.15], [4.0, 6.13, 31.15], [3.81, 3.82, 30.14], [2.26, 1.63, 30.14], [-0.81, 13.61, 30.17], [-2.16, 11.71, 29.17], [-5.24, 11.43, 29.17], [0.15, 12.93, 27.9], [-1.77, 14.29, 27.9], [4.32, 4.53, 27.87], [-4.01, 13.17, 27.87], [-5.24, 11.43, 26.55], [-2.16, 11.71, 26.55], [-0.81, 13.61, 25.7], [2.26, 1.63, 25.57], [3.81, 3.82, 25.57], [4.0, 6.13, 24.59], [0.15, 0.68, 24.59], [-0.04, 14.71, 23.62], [-1.58, 12.53, 23.64], [3.03, 2.72, 23.49], [-4.09, 13.06, 22.62], [4.37, 4.63, 22.61], [-1.78, 14.31, 21.28], [0.14, 12.96, 21.36], [-5.34, 11.35, 21.28], [-2.08, 11.81, 21.37], [4.35, 4.64, 19.99], [-4.08, 13.06, 20.01], [2.98, 2.7, 19.04], [-1.54, 12.71, 19.22], [-0.08, 14.69, 19.01]], "relaxed_positions_A": [[-1.44, 10.21, 7.25], [-2.88, 8.17, 8.58], [-1.44, 10.21, 10.08], [-2.89, 8.17, 11.5], [-1.48, 10.19, 12.9], [-3.03, 8.04, 14.27], [-1.71, 9.94, 15.65], [-3.54, 8.39, 16.97], [-1.44, 14.29, 7.25], [-2.88, 12.25, 8.58], [-1.44, 14.29, 10.08], [-2.89, 12.25, 11.5], [-1.43, 14.24, 13.09], [-2.97, 12.2, 14.48], [-1.66, 13.62, 16.58], [-3.18, 11.29, 17.64], [1.44, 2.04, 7.25], [-5.77, 12.25, 8.58], [1.45, 2.04, 10.08], [0.0, 0.0, 11.5], [1.5, 2.05, 12.92], [-0.04, 0.14, 14.33], [1.57, 2.18, 15.75], [0.22, 0.59, 17.5], [1.44, 6.12, 7.25], [0.0, 4.08, 8.58], [1.45, 6.12, 10.08], [0.0, 4.08, 11.5], [1.47, 6.19, 12.92], [0.06, 4.18, 14.24], [1.57, 6.25, 15.82], [0.1, 4.29, 16.91], [1.44, 10.21, 7.25], [0.0, 8.17, 8.58], [1.45, 10.21, 10.08], [0.0, 8.17, 11.5], [1.39, 10.14, 12.92], [-0.04, 8.08, 14.42], [1.58, 9.98, 15.81], [0.25, 8.33, 17.54], [-4.33, 10.21, 7.25], [0.0, 12.25, 8.58], [-4.33, 10.21, 10.08], [0.0, 12.25, 11.5], [-4.38, 10.19, 12.98], [-0.09, 12.1, 14.53], [0.82, 14.44, 15.8], [-0.27, 11.21, 17.4], [4.33, 6.12, 7.25], [2.89, 4.08, 8.58], [4.33, 6.12, 10.08], [2.89, 4.08, 11.5], [4.35, 6.16, 12.87], [2.93, 4.15, 14.3], [4.47, 6.24, 15.74], [3.28, 4.13, 17.04], [-1.44, 6.12, 7.25], [2.89, 8.17, 8.58], [-1.44, 6.12, 10.08], [2.89, 8.17, 11.5], [-1.45, 6.14, 12.94], [3.02, 8.2, 14.38], [-1.53, 6.47, 16.36], [3.08, 7.79, 17.53], [2.08, 7.5, 31.15], [0.15, 8.86, 31.15], [-0.03, 6.55, 30.14], [-1.58, 4.36, 30.14], [1.12, 4.09, 30.17], [-0.23, 2.19, 29.17], [2.46, 6.0, 29.17], [2.08, 3.41, 27.9], [0.16, 4.77, 27.9], [0.47, 7.26, 27.87], [3.69, 7.73, 27.87], [2.47, 6.0, 26.55], [-0.23, 2.19, 26.55], [1.12, 4.09, 25.7], [-1.58, 4.36, 25.58], [-0.03, 6.55, 25.58], [0.16, 8.86, 24.59], [2.08, 7.5, 24.59], [1.89, 5.19, 23.62], [0.36, 2.98, 23.63], [-0.79, 5.45, 23.49], [3.61, 7.64, 22.61], [0.56, 7.35, 22.6], [0.14, 4.76, 21.27], [2.07, 3.4, 21.31], [2.38, 5.86, 21.31], [-0.14, 2.26, 21.33], [0.59, 7.28, 20.06], [3.67, 7.64, 20.16], [-0.88, 5.49, 19.01], [0.29, 2.96, 19.1], [1.78, 5.24, 19.05], [-1.77, 10.22, 31.15], [-3.69, 11.58, 31.15], [-3.88, 9.27, 30.14], [0.35, 11.16, 30.14], [-2.73, 6.82, 30.17], [1.7, 9.0, 29.17], [-1.38, 8.72, 29.17], [-1.77, 6.13, 27.9], [2.08, 11.58, 27.9], [-3.38, 9.98, 27.87], [-0.16, 10.45, 27.87], [-1.38, 8.72, 26.55], [1.7, 9.0, 26.55], [-2.73, 6.81, 25.7], [0.34, 11.16, 25.58], [-3.88, 9.27, 25.58], [-3.69, 11.58, 24.59], [-1.77, 10.22, 24.59], [-1.95, 7.92, 23.63], [2.28, 9.79, 23.62], [1.13, 12.25, 23.52], [-0.22, 10.36, 22.61], [-3.31, 10.07, 22.62], [2.09, 11.59, 21.33], [-1.77, 6.13, 21.31], [-1.44, 8.61, 21.31], [1.77, 9.12, 21.28], [-3.31, 10.05, 20.12], [-0.21, 10.37, 20.05], [1.08, 12.33, 19.19], [2.24, 9.95, 19.02], [-2.02, 7.88, 19.09], [0.16, 0.69, 31.15], [4.0, 6.13, 31.15], [3.82, 3.83, 30.14], [2.27, 1.64, 30.14], [-0.81, 13.62, 30.17], [-2.15, 11.72, 29.17], [-5.23, 11.44, 29.17], [0.16, 12.94, 27.9], [-1.77, 14.3, 27.9], [4.32, 4.54, 27.87], [-4.01, 13.18, 27.87], [-5.23, 11.44, 26.55], [-2.15, 11.72, 26.55], [-0.8, 13.62, 25.7], [2.27, 1.64, 25.58], [3.82, 3.83, 25.58], [4.0, 6.14, 24.59], [0.16, 0.69, 24.59], [-0.04, 14.73, 23.61], [-1.58, 12.52, 23.64], [3.04, 2.73, 23.5], [-4.07, 13.08, 22.61], [4.37, 4.63, 22.6], [-1.77, 14.32, 21.3], [0.16, 12.98, 21.38], [-5.32, 11.37, 21.28], [-2.06, 11.83, 21.34], [4.39, 4.66, 19.97], [-4.09, 13.08, 19.96], [3.0, 2.73, 19.06], [-1.54, 12.73, 19.18], [-0.06, 14.7, 19.01]], "largest_force_eV_per_A": 0.022}, "run_times": ["structure search with the learned potential PET-MAD and D3 (160 atoms): 275 s on 16 vCPUs (AMD EPYC).", "r²SCAN+rVV10 relaxation of a slab in our DFT code, 7 runs (64 to 160 atoms): 78 to 429 s each on 16 vCPUs (AMD EPYC).", "r²SCAN+rVV10 single point of a slab in our DFT code, 3 runs (160 atoms): 277 to 477 s each on 60 vCPUs (Intel Xeon).", "r²SCAN+rVV10 single point of a slab in our DFT code, 4 runs (64 to 96 atoms): 145 to 161 s each on 16 vCPUs (AMD EPYC)."]}